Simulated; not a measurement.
{"material": "amorphous SiO₂/largely crystalline HfO₂ with an oxide layer of 50% Cs and 50% Nb", "family": "dipole layers between amorphous silica and largely crystalline hafnia", "design": {"dopant": "Cs", "codopant": "Nb", "share": 50}, "added_cations_1e14_per_cm2": {"Cs": 3.63, "Nb": 3.63}, "method": "Learned potentials made this structure. NEP89 quenched the two films, and PET-MAD relaxed them, and then, with every mass set to 25 u, melted the middle of the stack at 5000 K, held it at 3200 K for 4.5 ps, cooled it to 1400 K in 9 ps and then to 100 K, and relaxed it. r²SCAN at 500 eV (PAW, Γ point, dipole correction) then relaxed it for up to 12 steps, towards 0.12 eV/Å. Atoms tagged 0 stayed where the potentials put them, and those tagged 2 moved as one body. The undoped stacks' and crystalline oxides' values were calculated beforehand in the DFT code, with the same PAW files. A threshold shift is the vacuum step of a blank, which is the same stack with a layer of HfO₂, less this stack's.", "check_against_measurements": "This method missed its check: for six elements, differences between mean shifts were 0.32 V off, where 0.25 was allowed and predicting no change gives 0.44. That supports a large change's direction, and not its size. The other quantities are unchecked. No measured shift was compared for Cs. No measured shift was compared for Nb.", "limits": "There is no silicon channel, gate metal or fixed charge, and the layer was put at the interface by hand. The potentials have no explicit long-range electrostatics. PET-MAD's energies favour large dipoles more than r²SCAN's do, so it probably exaggerates differences between layers. The slab's free faces can set its gap. The melt's height is fixed by an assumed volume for each oxide, which the added thickness mostly repeats.", "note": "This is one small glass. Its step scatters from glass to glass by 0.6 to 1.2 V, depending on the layer, so only the mean of many is a prediction. A state's shares are as the DFT code divides it among the atoms, and another division would give other shares.", "zero_of_the_shifts": "The blank only adds HfO₂ to HfO₂, which should shift nothing, yet its vacuum step lies 0.26 ± 0.05 V from that of the stack with no layer, for an unknown cause. So the zero of these shifts is unsure by about that much, and those from the blank were mostly more negative than the measured ones.", "threshold_shift_of_all_cells_V": {"mean": -1.12, "standard_error": 0.103, "cells": 126, "mean_from_the_stack_with_no_layer": -0.86}, "r2SCAN": {"vacuum_step_hafnia_less_silica_eV": 0.242, "slab_gap_eV": 2.397, "highest_filled_state_shares": {"Si": 0.0, "O": 0.94, "Hf": 0.05, "Nb": 0.01, "Cs": 0.0}, "lowest_empty_state_shares": {"Si": 0.04, "O": 0.32, "Hf": 0.0, "Nb": 0.64, "Cs": 0.0}, "threshold_shift_V": -1.722, "largest_force_left_eV_per_angstrom": 0.114, "dopants": {"Cs": {"effective_coordination_number": 5.27, "oxygen_bond_angstrom": 3.069, "share_of_its_oxygens_on_Si": 0.2, "share_of_its_oxygens_on_Hf": 0.53}, "Nb": {"effective_coordination_number": 4.33, "oxygen_bond_angstrom": 1.907, "share_of_its_oxygens_on_Si": 0.18, "share_of_its_oxygens_on_Hf": 0.53}}, "Si_O_Si_bridges": 46, "oxygens_on_one_Si": 4, "O_O_bonds": 0}, "structure_from_the_learned_potentials": {"cell_angstrom": [10.5, 10.5, 30.0], "elements": "Si O Si O O O O O O Si O O Si O O O Si O O O Si O O O Si O O O O O Si O Si Si Si Si Si Si O O O O O Si Si O O O Si O O Si O Si Si O O Si O Si O O O O Si O O O O O Si O O Hf O O O O O O O O Hf Hf O Hf O O Hf O O O O O O O O O Hf Hf Hf Hf Hf Hf Hf O Hf O O O O O Hf Hf Hf Hf O O O Hf O O O Hf O O O Hf O O O O O Hf Hf O O O O Hf O Hf O O Nb O O O Cs Cs Cs Nb O O O Nb O O O O O Cs Nb O", "tags": "00101001100001000111111100000101000011100011011011010110011001000110111021122122111211212121211222121211122111121121221122221122221212211212122111111111111111111111", "positions_angstrom": [[4.132, 8.754, 5.838], [2.688, 8.373, 5.136], [10.079, 8.893, 12.371], [7.721, 10.191, 6.199], [6.1, 8.981, 11.51], [3.812, 10.216, 6.446], [1.936, 1.716, 5.956], [3.924, 2.992, 10.059], [3.207, 8.869, 12.335], [5.612, 3.394, 6.55], [0.353, 2.418, 8.046], [10.269, 0.332, 6.552], [8.254, 7.881, 8.374], [9.376, 2.964, 10.192], [8.756, 3.938, 7.808], [3.432, 5.638, 8.256], [9.342, 2.672, 8.64], [1.584, 1.689, 10.426], [2.056, 6.546, 12.085], [6.504, 2.791, 10.631], [3.34, 7.433, 11.646], [5.517, 5.131, 10.275], [8.388, 3.806, 12.398], [1.258, 6.205, 9.638], [0.407, 1.832, 6.508], [3.043, 1.366, 8.226], [9.001, 9.326, 8.356], [4.945, 4.82, 6.127], [0.233, 7.231, 5.458], [10.305, 7.601, 11.36], [9.237, 6.753, 5.896], [3.393, 7.644, 10.027], [8.638, 3.799, 6.182], [2.546, 6.866, 8.881], [3.883, 5.871, 6.701], [1.753, 7.31, 5.984], [0.74, 6.308, 11.16], [6.952, 3.09, 12.17], [3.804, 0.426, 10.693], [9.83, 2.774, 5.681], [2.514, 5.866, 5.806], [5.71, 3.415, 8.154], [0.072, 4.915, 11.598], [0.963, 1.122, 11.829], [7.04, 8.724, 5.98], [5.923, 4.26, 12.72], [1.069, 3.561, 19.756], [8.46, 1.379, 8.162], [5.392, 3.589, 9.722], [8.399, 9.019, 12.118], [4.424, 7.41, 6.726], [7.374, 7.987, 11.324], [5.634, 8.903, 5.176], [5.756, 5.614, 11.811], [9.786, 3.521, 11.644], [9.16, 6.843, 7.519], [8.917, 5.226, 5.468], [3.086, 1.615, 9.815], [7.856, 7.505, 9.87], [3.354, 1.25, 6.657], [6.888, 8.104, 7.502], [10.482, 8.689, 13.853], [7.098, 3.296, 5.885], [4.581, 2.198, 6.146], [8.854, 0.055, 7.312], [2.23, 0.78, 12.787], [4.776, 0.224, 13.188], [1.863, 7.658, 7.603], [7.069, 6.558, 12.055], [4.541, 6.557, 12.296], [3.506, 10.454, 12.234], [8.114, 7.74, 5.233], [9.19, 1.549, 24.81], [6.951, 1.56, 19.512], [8.015, 7.078, 19.059], [6.381, 1.546, 24.86], [9.191, 5.051, 24.807], [7.983, 1.368, 21.284], [1.451, 3.298, 23.048], [3.946, 8.547, 24.811], [2.77, 8.557, 21.097], [3.345, 4.979, 21.175], [1.476, 8.643, 19.406], [10.485, 10.296, 24.436], [8.238, 3.076, 19.325], [4.063, 3.14, 20.695], [3.941, 1.554, 24.806], [2.194, 8.83, 17.41], [7.818, 1.548, 23.337], [5.726, 3.757, 19.664], [3.982, 6.797, 22.851], [2.784, 10.434, 19.248], [9.197, 8.549, 24.81], [6.198, 1.779, 17.629], [0.24, 10.297, 19.144], [3.938, 5.051, 24.811], [6.38, 5.047, 24.861], [3.976, 3.304, 22.851], [7.332, 5.111, 19.158], [5.235, 6.798, 24.436], [6.66, 8.456, 19.663], [2.57, 5.049, 23.335], [9.702, 3.599, 20.723], [9.44, 6.912, 20.643], [4.009, 6.828, 20.712], [6.701, 3.298, 23.047], [10.488, 6.798, 24.432], [0.277, 5.444, 21.013], [8.016, 8.54, 21.213], [0.053, 8.588, 20.971], [3.415, 2.808, 18.797], [9.227, 3.297, 22.853], [5.134, 3.387, 17.636], [1.439, 1.532, 19.416], [7.818, 5.048, 23.336], [4.141, 10.24, 20.733], [9.23, 10.296, 22.852], [1.131, 5.048, 24.858], [3.306, 1.051, 16.486], [9.372, 10.331, 20.726], [1.131, 1.547, 24.864], [6.387, 8.549, 24.862], [6.704, 10.297, 23.044], [5.23, 3.298, 24.434], [5.638, 6.535, 19.586], [1.379, 2.961, 14.933], [6.706, 6.799, 23.05], [5.238, 10.296, 24.435], [1.454, 10.298, 23.048], [3.981, 10.295, 22.853], [9.53, 5.001, 18.889], [9.231, 6.799, 22.85], [5.311, 1.383, 20.686], [2.573, 8.549, 23.336], [2.567, 1.548, 23.337], [2.782, 1.556, 21.201], [4.57, 8.899, 16.034], [1.457, 6.8, 23.042], [8.103, 5.127, 21.161], [10.481, 3.297, 24.437], [7.843, 10.228, 19.242], [7.823, 8.548, 23.338], [1.138, 8.546, 24.859], [2.545, 6.664, 19.294], [3.759, 9.873, 17.257], [1.481, 4.66, 17.302], [0.161, 7.198, 18.828], [3.893, 3.831, 16.171], [9.097, 3.364, 16.131], [6.339, 6.818, 15.284], [2.072, 6.822, 15.174], [0.996, 5.366, 18.932], [6.612, 4.728, 17.336], [0.106, 10.267, 11.617], [7.097, 1.668, 12.921], [6.598, 10.3, 12.946], [5.119, 9.625, 18.786], [10.446, 1.63, 20.821], [0.913, 1.958, 17.537], [5.297, 8.585, 21.128], [0.058, 2.331, 12.415], [9.776, 9.908, 16.336], [2.257, 2.794, 16.42], [7.078, 9.646, 14.463]]}, "structure_after_r2SCAN": {"cell_angstrom": [10.5, 10.5, 30.0], "elements": "Si O Si O O O O O O Si O O Si O O O Si O O O Si O O O Si O O O O O Si O Si Si Si Si Si Si O O O O O Si Si O O O Si O O Si O Si Si O O Si O Si O O O O Si O O O O O Si O O Hf O O O O O O O O Hf Hf O Hf O O Hf O O O O O O O O O Hf Hf Hf Hf Hf Hf Hf O Hf O O O O O Hf Hf Hf Hf O O O Hf O O O Hf O O O Hf O O O O O Hf Hf O O O O Hf O Hf O O Nb O O O Cs Cs Cs Nb O O O Nb O O O O O Cs Nb O", "tags": "00101001100001000111111100000101000011100011011011010110011001000110111021122122111211212121211222121211122111121121221122221122221212211212122111111111111111111111", "positions_angstrom": [[4.132, 8.754, 5.838], [2.688, 8.373, 5.136], [10.072, 8.906, 12.351], [7.721, 10.191, 6.199], [6.09, 8.921, 11.493], [3.812, 10.216, 6.446], [1.936, 1.716, 5.956], [3.969, 2.937, 10.082], [3.251, 8.816, 12.347], [5.612, 3.394, 6.55], [0.353, 2.418, 8.046], [10.269, 0.332, 6.552], [8.254, 7.881, 8.374], [9.408, 2.947, 10.188], [8.756, 3.938, 7.808], [3.432, 5.638, 8.256], [9.342, 2.672, 8.64], [1.604, 1.677, 10.41], [2.086, 6.509, 12.09], [6.55, 2.733, 10.614], [3.373, 7.384, 11.651], [5.567, 5.084, 10.281], [8.416, 3.79, 12.366], [1.252, 6.227, 9.642], [0.407, 1.832, 6.508], [3.043, 1.366, 8.226], [9.001, 9.326, 8.356], [4.945, 4.82, 6.127], [0.233, 7.231, 5.458], [10.314, 7.562, 11.42], [9.237, 6.753, 5.896], [3.412, 7.615, 10.028], [8.638, 3.799, 6.182], [2.546, 6.866, 8.881], [3.883, 5.871, 6.701], [1.753, 7.31, 5.984], [0.763, 6.285, 11.182], [7.001, 3.041, 12.159], [3.789, 0.347, 10.644], [9.83, 2.774, 5.681], [2.514, 5.866, 5.806], [5.71, 3.415, 8.154], [0.123, 4.873, 11.587], [0.976, 1.076, 11.794], [7.04, 8.724, 5.98], [5.953, 4.192, 12.712], [0.287, 3.959, 19.879], [8.46, 1.379, 8.162], [5.43, 3.546, 9.735], [8.394, 9.006, 12.077], [4.424, 7.41, 6.726], [7.374, 7.948, 11.322], [5.634, 8.903, 5.176], [5.802, 5.56, 11.824], [9.827, 3.489, 11.653], [9.16, 6.843, 7.519], [8.917, 5.226, 5.468], [3.104, 1.583, 9.817], [7.868, 7.487, 9.862], [3.354, 1.25, 6.657], [6.888, 8.104, 7.502], [10.426, 8.825, 13.851], [7.098, 3.296, 5.885], [4.581, 2.198, 6.146], [8.854, 0.055, 7.312], [2.237, 0.716, 12.749], [4.813, 0.228, 13.099], [1.863, 7.658, 7.603], [7.109, 6.512, 12.049], [4.579, 6.503, 12.278], [3.521, 10.402, 12.202], [8.114, 7.74, 5.233], [8.45, 1.967, 24.929], [6.19, 1.983, 19.646], [7.239, 7.491, 19.187], [5.64, 1.965, 24.979], [8.45, 5.47, 24.926], [7.242, 1.816, 21.393], [0.71, 3.716, 23.167], [3.206, 8.966, 24.93], [2.013, 8.978, 21.214], [2.584, 5.39, 21.29], [0.719, 9.053, 19.532], [9.745, 10.714, 24.555], [7.488, 3.492, 19.424], [3.304, 3.552, 20.823], [3.201, 1.972, 24.925], [1.492, 9.22, 17.518], [7.078, 1.967, 23.456], [4.978, 4.143, 19.798], [3.242, 7.215, 22.97], [2.03, 10.849, 19.354], [8.456, 8.968, 24.929], [5.406, 2.178, 17.756], [-0.522, 10.703, 19.242], [3.198, 5.47, 24.93], [5.64, 5.465, 24.98], [3.235, 3.723, 22.97], [6.557, 5.525, 19.297], [4.495, 7.216, 24.556], [5.901, 8.875, 19.794], [1.829, 5.467, 23.454], [8.931, 3.987, 20.847], [8.68, 7.343, 20.772], [3.239, 7.238, 20.833], [5.961, 3.717, 23.166], [9.747, 7.216, 24.551], [-0.486, 5.858, 21.108], [7.267, 8.962, 21.33], [-0.69, 9.016, 21.098], [2.644, 3.24, 18.922], [8.487, 3.715, 22.972], [4.35, 3.784, 17.768], [0.676, 1.938, 19.535], [7.077, 5.467, 23.455], [3.377, 10.651, 20.858], [8.49, 10.715, 22.972], [0.391, 5.467, 24.977], [2.5, 1.469, 16.617], [8.617, 10.745, 20.838], [0.39, 1.965, 24.983], [5.647, 8.968, 24.981], [5.964, 10.715, 23.163], [4.49, 3.717, 24.553], [4.872, 6.924, 19.734], [0.571, 3.381, 15.055], [5.966, 7.218, 23.169], [4.498, 10.715, 24.554], [0.714, 10.717, 23.167], [3.24, 10.713, 22.972], [8.764, 5.428, 18.974], [8.49, 7.218, 22.969], [4.549, 1.785, 20.797], [1.833, 8.968, 23.456], [1.826, 1.967, 23.456], [2.028, 1.971, 21.312], [3.866, 9.365, 16.123], [0.716, 7.218, 23.161], [7.353, 5.533, 21.27], [9.741, 3.715, 24.556], [7.066, 10.653, 19.38], [7.082, 8.967, 23.457], [0.397, 8.965, 24.978], [1.773, 7.079, 19.417], [3.03, 10.3, 17.372], [0.709, 5.058, 17.428], [-0.606, 7.624, 18.966], [3.128, 4.23, 16.273], [8.286, 3.692, 16.368], [5.62, 7.199, 15.501], [1.679, 7.094, 15.388], [0.201, 5.775, 19.066], [5.823, 5.131, 17.47], [0.12, 10.23, 11.526], [7.165, 1.624, 12.91], [6.629, 10.266, 12.904], [4.356, 10.009, 18.891], [9.695, 2.026, 20.94], [0.135, 2.376, 17.658], [4.54, 9.004, 21.249], [0.081, 2.276, 12.398], [9.5, 10.35, 16.245], [1.46, 3.239, 16.546], [7.003, 9.6, 14.444]]}, "run_times": ["melt and quench of 2 cells with the learned potential PET-MAD, 64 runs (164 atoms): 2,175 to 7,073 s each on 4 vCPUs (AMD EPYC, Intel Xeon).", "r²SCAN relaxation, 127 runs (164 atoms): 113 to 1,420 s each on 16 vCPUs (AMD EPYC, Intel Xeon).", "HSE06 single point, 4 runs (164 atoms): 481 to 994 s each on 16 vCPUs (AMD EPYC, Intel Xeon)."]}